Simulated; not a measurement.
{"formula": "Tb3CuSnS7", "space_group": "P6_3", "property": "lattice thermal conductivity", "of": {"temperature_K": 300}, "method": {"name": "the phonons' Boltzmann equation with three-phonon, four-phonon and isotope scattering, and wave-like tunnelling between branches, on forces from r²SCAN", "program": "Our DFT code, phono3py 4.13 and FourPhonon 1.3, with our own scripts for the force constants", "known_error": "In our test of r²SCAN near 300 K on 44 crystals that are bonded in three dimensions, it lay typically 13% above single crystals' measured values and 50% above polycrystals', and one in ten was off by a factor of 2."}, "notes": ["The crystal is taken as perfectly ordered, and any mixing of its elements on one kind of site, as in a solid solution, would usually lower the conductivity, and greatly if their masses differ widely.", "The conductivity is a mean over directions, for the perfect lattice as it is at 0 K, whether or not that survives to this temperature.", "The force constants were fitted to the forces in 58 randomly displaced supercells, with Born charges found by perturbation theory in our DFT code with r²SCAN.", "The strongest bonds set the cubic forces' share, which says little of a loosely held atom.", "The carriers' medians are weighted by the heat that each mode carries, and that of the free path needn't be the product of the other two. These medians follow whichever modes still carry the heat, so more scattering can raise them.", "Branches are counted from the lowest at each wavevector.", "The phonons' mesh has 225 wavevectors, and a listed mode's share of the heat is that of all its equivalent wavevectors together. The modes nearest Γ also stand for the longer waves that the mesh misses, so their shares, and those of the lowest frequencies, depend on the mesh.", "Tunnelling between branches is in the conductivity, and is left out of the shares of the heat and of the medians.", "The 4f levels of Tb, which scatter phonons and hold heat in a real crystal, are left out.", "An element's sites are numbered in the order in which the structure lists them.", "Wavevectors q are in the reciprocal axes of the conventional cell.", "Our tests of these vibrations against measurement had no crystal with a partly filled 4f shell in the core.", "The values leave out spin–orbit coupling.", "The remaining notes are on the crystal's structure and ground state.", "Tb is calculated as trivalent, with its 4f electrons held in the core, so their moment and levels are left out. Its PAW file is pslibrary's, regenerated with an added f projector that was set by agreement with VASP.", "r²SCAN puts Cu's and Ag's filled d levels too high, so such a compound's gap is typically 0.6 to 1.1 eV too narrow, and can close.", "The ground state's values with spin–orbit coupling are our DFT code's without it, plus the changes that VASP finds in r²SCAN, since our DFT code can't add it with our PAW files that hold 4f electrons in the core."], "values": {"conductivity_W_per_m_K": 1.1, "conductivity_by_axis_W_per_m_K": {"a": 1.0, "b": 1.0, "c": 1.3}, "isotopically_pure_conductivity_W_per_m_K": 1.1, "conductivity_in_100_nm_grains_W_per_m_K": 0.86, "conductivity_by_axis_within_one_100_nm_grain_W_per_m_K": {"a": 0.78, "b": 0.78, "c": 1.0}, "frequency_below_which_heat_is_carried_in_100_nm_grains_cm-1": {"50%": 38, "90%": 102}, "percent_of_heat_by_the_lowest_three_branches_in_100_nm_grains": 58, "lattice_thermal_diffusivity_mm2_per_s": 0.62, "isochoric_heat_capacity_MJ_per_m3_K": 1.77, "heat_carriers": {"median_free_path_nm": 23, "median_speed_km_per_s": 1.9, "median_lifetime_ps": 12, "percent_of_heat_capacity_that_carries_half_the_heat": 0.59}, "frequency_below_which_heat_is_carried_cm-1": {"50%": 33, "90%": 84}, "percent_of_heat_by_frequency_cm-1": {"0 to 20": 26, "20 to 40": 36, "40 to 60": 15, "60 to 80": 11, "80 to 100": 3, "100 to 120": 3, "over 120": 5}, "percent_of_heat_by_branch": {"1": 31, "2": 24, "3": 12, "4": 8, "5": 2, "6": 2, "7 to 72": 21}, "modes_that_carry_the_most_heat": [{"branch": 1, "at": "q = (1/5, 0, 0)", "equivalent_wavevectors": 6, "frequency_cm-1": 19, "speed_km_per_s": 2.4, "lifetime_ps": 33, "percent_of_heat": 8.3}, {"branch": 1, "at": "q = (1/5, 0, 1/9)", "equivalent_wavevectors": 12, "frequency_cm-1": 20, "speed_km_per_s": 1.9, "lifetime_ps": 22, "percent_of_heat": 5.6}, {"branch": 2, "at": "q = (1/5, 0, 1/9)", "equivalent_wavevectors": 12, "frequency_cm-1": 24, "speed_km_per_s": 2.2, "lifetime_ps": 15, "percent_of_heat": 5.3}, {"branch": 3, "at": "q = (1/5, 0, 0)", "equivalent_wavevectors": 6, "frequency_cm-1": 34, "speed_km_per_s": 3.2, "lifetime_ps": 12, "percent_of_heat": 5.3}, {"branch": 2, "at": "q = (1/5, 0, 0)", "equivalent_wavevectors": 6, "frequency_cm-1": 20, "speed_km_per_s": 2.3, "lifetime_ps": 20, "percent_of_heat": 4.9}, {"branch": 3, "at": "q = (0, 0, 1/9)", "equivalent_wavevectors": 2, "frequency_cm-1": 22, "speed_km_per_s": 3.6, "lifetime_ps": 30, "percent_of_heat": 4.4}, {"branch": 1, "at": "q = (0, 0, 1/9)", "equivalent_wavevectors": 2, "frequency_cm-1": 14, "speed_km_per_s": 2.3, "lifetime_ps": 67, "percent_of_heat": 3.9}, {"branch": 2, "at": "q = (0, 0, 1/9)", "equivalent_wavevectors": 2, "frequency_cm-1": 14, "speed_km_per_s": 2.4, "lifetime_ps": 60, "percent_of_heat": 3.7}], "heat_capacity_weighted_anharmonic_linewidth_percent_of_frequency": 2.2, "cubic_forces_at_classical_thermal_displacements_percent_of_harmonic": 19, "four_phonon_percent_of_heat_carrying_phonons_scattering": 10, "tunnelling_percent_of_conductivity": 15}, "structure": {"cell": {"a": 9.756, "c": 6.251}, "sites": [["Tb", "6c", 0.1522, 0.3601, 0], ["Cu", "2a", 0, 0, 0.1122], ["Sn", "2b", "1/3", "2/3", 0.4342], ["S", "2b", "1/3", "2/3", 0.815], ["S", "6c", 0.0829, 0.5615, 0.2555], ["S", "6c", 0.1152, 0.2604, 0.5802]], "relaxed_in": "r²SCAN", "starting_structure": "a calculated one from the Materials Project"}, "ground_state": {"method": "r²SCAN", "program": "our DFT code", "energy_above_hull_meV_per_atom": 1, "magnetic_order_without_4f_moments": "none"}, "notes_on_the_results": {"notes": ["The conductivity would be 12% higher without four-phonon scattering, and 1% lower in the relaxation-time approximation.", "Our own correction for the longest sound waves, which phono3py's mesh samples poorly, gives 15% of the conductivity.", "The grains' walls are taken to scatter every phonon. The conductivity in grains includes 0.16 W/(m K) of tunnelling, which was calculated again with the walls' scattering added to the modes' widths. The values by axis within one grain include tunnelling.", "Tunnelling isn't calculated again for the mean values without four-phonon scattering and with one isotope of each element, but is held at 0.16 W/(m K).", "By the fitted force constants, the lowest optical mode at Γ is 37 cm⁻¹, moving the atoms mostly perpendicular to c, with 87% of its kinetic energy on Tb and 12% on S; and the lowest mode of the waves that double the cell, at M, is 37 cm⁻¹, moving the atoms mostly perpendicular to c, with 68% of its kinetic energy on Tb, 17% on S (10% on S2) and 15% on Sn. Under 40 cm⁻¹ the fit can be off by tens of cm⁻¹, and can hide a weak instability. A mode can be low because its atoms are heavy, so these shares needn't show which atom is held most loosely.", "A separate calculation of its harmonic spectrum, by frozen waves, found no imaginary mode at its own wavevectors."]}, "run_times": {"this_property": ["Drawing of randomly displaced supercells: 2 s on 4 vCPUs (AMD EPYC).", "Our DFT code, r²SCAN single point, 62 runs: from 13 s (72 atoms, 4 k-points) to 75 s (120 atoms, 9 k-points) on 16 vCPUs (AMD EPYC), summing to 37 min.", "Our DFT code, r²SCAN DFPT permittivity and Born charges with their ground state (24 atoms, 45 k-points, 288-point k-mesh for the field's response in a reduced basis): 8.8 min on 16 vCPUs (AMD EPYC).", "phono3py and FourPhonon, phonon Boltzmann transport with three-phonon scattering and randomly sampled four-phonon processes, after a fit of force constants to given forces (24 atoms, 225 three-phonon q-points): 3.0 min on 16 vCPUs (AMD EPYC).", "Together these used 13 vCPU-hours."]}}